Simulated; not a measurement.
{"molecule": "VH", "what": "The cross section and rate for the ionisation of vanadium monohydride by electrons, with its polarisability, in the gas", "formula": "HV", "about": "Each species is calculated as one molecule in vacuum, in its lowest form found. Molecules are chosen to fill series, and some have never been made.", "series": ["The ions of MH, in the gas", "The ions of VX, in the gas", "The ions of VHₙ, in the gas"], "method": {"structure": "The lowest form found of the neutral, a quintet, from starts that the learned potential OrbMol-v2 proposed. It was relaxed in ωB97X-D3(BJ), in PySCF.", "cross_section": "The binary-encounter-Bethe (BEB) model of Kim and Rudd (Phys. Rev. A 50, 3954), a formula with no fitted constant, on the binding and kinetic energies of Hartree–Fock orbitals from PySCF 2.15.1. Those are in def2-TZVP. The level with the largest share (77%) of the orbital that ωB97X-D3(BJ)'s ion lacks is moved to ωB97M-V's vertical ionisation energy, as is any that lies above that, and the others keep Hartree–Fock's energies, which are often too deep. The rates depend strongly on those levels, so they're rougher than the peak. It's the total over all the ions that a collision gives, but leaves out excitation followed by autoionisation. Orbitals of like energies are listed together. Atoms beyond Ne have that basis uncontracted, and SBKJC core potentials, after Huo and Kim (Chem. Phys. Lett. 319, 576). Ionisation from those cores is left out.", "on_G₀W₀'s_levels": "The same sum, on ωB97X-D3(BJ)'s orbitals in that basis, with their binding energies from PySCF's G₀W₀ (density-fitted, by analytic continuation), and with no level moved. Each estimates a band of the photoelectron spectrum, without spin–orbit coupling, though beyond about 20 eV a real band often breaks up into satellites. Levels that DFT puts deeper than 40 eV only keep DFT's energies, and are marked so. A level's make-up is Löwdin's, in the free atoms' orbitals. Each spin has levels of its own, which only roughly stand for the ion's multiplets.", "dipole_and_polarisability": "ωB97M-V without its VV10 term, in PySCF, with all electrons in x2c-TZVPPall and diffuse functions. The polarisability is the electronic part alone, from the dipole in small static fields."}, "checks_against_measurements": ["On 1 measured peak cross section of a transition metal's compound, BEB on Hartree–Fock's levels is off by 0.30 Å² (2.0%), but that is too few to judge. BEB on G₀W₀'s levels is off by 9.7%.", "The rates, and the cross sections away from the peak, aren't checked.", "On 23 measured first photoelectron bands of transition metals' compounds (mostly closed shells), G₀W₀ is off by a mean of 0.25 eV (2.6%) and at most 0.7 eV, which passes the limit of 5% that was set beforehand. Their deeper levels aren't checked.", "On 16 measured polarisabilities (of hydrides, halides, three metallocenes and OsO4), ωB97M-V is off by a mean of 0.31 Å³ (3.6%), which passes the limit of 6% that was set beforehand, as do its trends. It had no case like this one, so this counts as unchecked."], "vertical_ionisation_energy_eV": {"ωB97M-V": 6.94, "PBE0-D3(BJ)": 7.13, "r²SCAN-D4": 7.26, "B2GP-PLYP-D3(BJ)": 6.91, "CCSD(T)": 6.96}, "Hartree–Fock_orbitals_[binding_eV,kinetic_eV,electrons]": [[6.6, 14.7, 1, "moved to the ionisation energy"], [9.8, 15.7, 1], [10.8, 18.1, 1], [12.7, 123.7, 2], [13.1, 124.3, 1], [50.5, 73.6, 3], [58.1, 74.3, 3], [83.7, 40.5, 1], [90.0, 40.8, 1]], "BEB_cross_section_Å²": {"8 eV": 0.265, "10 eV": 0.766, "12 eV": 1.44, "15 eV": 2.42, "20 eV": 3.58, "30 eV": 4.67, "50 eV": 5.09, "70 eV": 4.97, "100 eV": 4.63, "200 eV": 3.58, "500 eV": 2.12, "1000 eV": 1.3}, "its_peak": {"eV": 49, "Å²": 5.09}, "BEB_rate_coefficient_for_Maxwellian_electrons_m³_per_s": {"kT = 2 eV": {"value": 8.7e-16, "with_the_methods'_highest_and_lowest_ionisation_energies": [7.2e-16, 8.9e-16]}, "kT = 3 eV": {"value": 4.1e-15, "with_the_methods'_highest_and_lowest_ionisation_energies": [3.6e-15, 4.1e-15]}, "kT = 5 eV": {"value": 1.6e-14, "with_the_methods'_highest_and_lowest_ionisation_energies": [1.5e-14, 1.6e-14]}, "kT = 10 eV": {"value": 5.6e-14, "with_the_methods'_highest_and_lowest_ionisation_energies": [5.3e-14, 5.6e-14]}}, "on_G₀W₀'s_levels": {"G₀W₀_levels_[binding_eV,kinetic_eV,electrons,make-up]": [[6.9, 39.8, 1, "66% V 4s, 31% V 3d"], [8.1, 117.3, 2, "99% V 3d"], [8.7, 119.6, 1, "99% V 3d"], [9.3, 18.2, 1, "70% H 1s, 20% V 4s"], [9.8, 28.0, 1, "62% H 1s, 20% V 3d"], [44.5, 73.0, 3, "100% V 3p", "DFT's"], [48.3, 73.7, 3, "100% V 3p", "DFT's"], [72.2, 40.2, 1, "99% V 3s", "DFT's"], [75.6, 40.5, 1, "99% V 3s", "DFT's"]], "BEB_cross_section_Å²": {"8 eV": 0.154, "10 eV": 0.709, "12 eV": 1.54, "15 eV": 2.59, "20 eV": 3.81, "30 eV": 5.04, "50 eV": 5.73, "70 eV": 5.79, "100 eV": 5.54, "200 eV": 4.44, "500 eV": 2.68, "1000 eV": 1.65}, "its_peak": {"eV": 63, "Å²": 5.81}, "BEB_rate_coefficient_for_Maxwellian_electrons_m³_per_s": {"kT = 2 eV": 8.2e-16, "kT = 3 eV": 4.1e-15, "kT = 5 eV": 1.7e-14, "kT = 10 eV": 6e-14}, "agreement": "Its first level, at 6.89 eV, is 1% below ωB97M-V's vertical ionisation energy. Its peak is 14% above that on Hartree–Fock's levels, and its rate at kT = 3 eV is 1% above theirs."}, "in_ωB97M-V": {"dipole_moment_D": 2.79, "mean_polarisability_Å³": 11.6}, "atoms_in_ωB97X-D3(BJ)_Å": "V 0.000 0.000 0.000; H -0.849 -1.454 -0.211", "run_times": ["ωB97X-D3(BJ) relaxations of a neutral species, with its vibrations, and its single points in four functionals and with spin–orbit coupling, and its ions at that structure, its Hartree–Fock orbitals and its dipole in small fields, in PySCF (2 atoms): 140 s on 4 vCPUs (AMD EPYC).", "ωB97X-D3(BJ) single points of a neutral and its cation, with the neutral's Hartree–Fock orbitals and G0W0 levels, in PySCF (2 atoms): 16 s on 4 vCPUs (AMD EPYC)."]}